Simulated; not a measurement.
{"material": "A free film of body-centred tetragonal (P4₂/mnm) GaN with (100) faces, 6 layers of cations thick, in a 2×1 cell, at its crystal's own lattice, with 2 × (H2O taken up) on each face of the cell", "series": ["A free film of a compound in the phase body-centred tetragonal (P4₂/mnm) with (100) faces, 6 layers of cations thick, in a 2×1 cell, at its crystal's own lattice, with 2 × (H2O taken up) on each face of the cell. What changes is the compound.", "A free film of body-centred tetragonal (P4₂/mnm) GaN with (100) faces, 6 layers of cations thick, in a 2×1 cell, at its crystal's own lattice, with n × (H2O taken up) on each face of the cell. What changes is the number n.", "A free film of body-centred tetragonal (P4₂/mnm) GaN with (100) faces, 6 layers of cations thick, in a 2×1 cell, at its crystal's own lattice, with both faces ended alike. What changes is the ending."], "method": "Plane-wave PAW DFT in VASP 6.6.1, with static nuclei and a 600 eV cutoff, on a neutral periodic film of Ga24N24H8O4 with 14 Å of vacuum and a dipole correction. It was cut from the crystal's r²SCAN+rVV10 structure (indexed on a cell of 5.469, 5.469 and 3.188 Å at 90.0°, 90.0° and 90.0°), with a face of 6.375 × 5.469 Å at 90.0°. Energies are on a 3×2 k-mesh that is shifted off Γ. Levels are on a 3×4 one with Γ, which can miss a band's edge, and so are HSE06's energies, as differences from r²SCAN+rVV10's. One-shot HSE06 is HSE06's energy and levels on r²SCAN+rVV10's orbitals, without self-consistency. There is no vibrational energy, substrate or electrode. The learned potential PET-MAD, with an electrostatic term of ours, relaxed 987 arrangements of a face on 2 cuts of the crystal, with the inside held, and then 64 whole films. It also relaxed 7 starts made from the forms that like films take at another thickness or strain, in a smaller cell or in a like compound. With steps from PET-MAD, r²SCAN+rVV10 relaxed 8 structures, and this is the lowest that keeps the phase. The others ended +0.14, +0.56, +0.63, +0.63, +0.68, +0.73 and +0.73 eV from it. No larger cell was searched, and no other phase unless this film or a like one fell into it. Its cations were cut only as they can be in the face's smallest cell. Every atom was free, with no symmetry. The other functionals' values are single points on that structure and on its crystal's. By our own marks, a film keeps its phase if at most a twentieth of its middle layers' bonds break, as few are new, and as vectors they lie within 0.35 Å of the crystal's on average. A bond that moves by over 1.2 Å counts as broken.", "known_errors": ["r²SCAN+rVV10's adsorption energies of water, with no vibrations, against 10 heats measured on oxides' powders: 39% off on average (our mark is 25%), and 10 are too large in size; the changes between them are 59% off (mark 50%), and 26 of 33 go the right way. This missed our marks.", "r²SCAN+rVV10's adsorption energies of water and ammonia, with no vibrations, against 6 from thermal desorption off single faces of TiO2 and MgO: 24% off on average (our mark is 25%), and 5 are too large in size; the changes between them are 40% off (mark 50%), and 6 of 6 go the right way. This met our marks.", "r²SCAN+rVV10's surface energies with water, against 7 measured on powders: 62% off on average (our mark is 25%), and 0 are too large in size; the changes between them are 92% off (mark 50%), and 13 of 17 go the right way. This missed our marks.", "The crystals' ionisation energies in HSE06, one-shot or self-consistent, against 9 from photoemission on oxides and GaN: 7% off on average (our mark is 10%), and 3 are too large in size; the changes between them are 71% off (mark 50%), and 24 of 27 go the right way. This missed our marks.", "A search with twice the effort, from another seed, found a lower form, by over 0.02 J/m², in 3 of 34 films with an ending or moved ions that keep their phase. The largest gain was 0.09 J/m², or 8% of their mean surface energy.", "The records give the forms so found, but a film with no such start may have missed as much.", "With hydrogen on the faces, the levels depend on which of several nearly tied arrangements is lowest. In 33 of our first 94 watered films with several forms, those within 0.1 eV of each other differed by over 0.5 eV in the vacuum's step, and by up to 1.9 eV, or 30% of an ionisation energy.", "In PBEsol, Quantum ESPRESSO's energies for each area differ from VASP's by 1.1% on average, in 82 of our bare films.", "On average over the 22 of our bare GaN films that had both, one-shot HSE06 differs from self-consistent HSE06 by 0.2% in the energy for each area, +0.15 eV (+2.4%) in the ionisation energy and -0.00 eV (-0.1%) in the gap."], "thickness_at_the_crystal's_density_nm": 1.64, "r²SCAN+rVV10_phase": "Of the 48 bonds that its middle has as cut, it has broken 0, and it has made 0 new. As vectors they lie 0.02 Å from the crystal's. The coordination there is 4.0. So it keeps its phase.", "energies": {"about": "The film's energy over that of its crystal and the gases, for the area of its two faces, so it's their mean. The cell takes up 4 H2O, as free molecules at 0 K.", "surface_energy_J_per_m2": {"r²SCAN+rVV10": -0.557, "r²SCAN": -0.652, "PBEsol": -0.584, "LDA": -0.715, "one-shot HSE06": -0.534}, "the_compound's_usual_phase": "wurtzite (P6₃mc)", "the_film's_energy_over_that_phase's_crystal_and_the_gases_meV_per_cation": {"r²SCAN+rVV10": 24.8, "r²SCAN": -5.5, "PBEsol": 8.2, "LDA": -4.8, "one-shot HSE06": 7.2}, "its_own_crystal's_part_of_that_meV_per_cation": {"r²SCAN+rVV10": 125.9, "r²SCAN": 112.8, "PBEsol": 114.1, "LDA": 124.9, "one-shot HSE06": 104.0}, "coverage": "5.74 × (H2O taken up) per nm²", "energy_of_the_change_from_the_bare_film_eV": {"for": "each (H2O taken up)", "r²SCAN+rVV10": -2.228, "r²SCAN": -2.119, "PBEsol": -1.953, "LDA": -2.223, "one-shot HSE06": -1.888, "methods_agree_on_the_sign": "yes"}}, "r²SCAN+rVV10_stress": {"about": "The film's stress beyond its crystal's, as the mean of its two faces. It's positive where a face would shrink, and x is along the cell's first axis.", "surface_stress_N_per_m": {"xx": 1.2, "yy": 4.11, "xy": 0.47}}, "levels_eV": {"the_top's_vacuum_over_the_bottom's": {"r²SCAN+rVV10": 0.0, "r²SCAN": 0.0, "PBEsol": 0.0, "LDA": 0.0}, "about_the_edges": "Against the vacuum beside each face. The film's own edges are its last filled and first empty levels, wherever in the film they lie. The crystal's edges are those of the bulk, placed by the mean potential at the middle layers' cations, so they leave out surface states and confinement.", "the_film's_own_edges": {"r²SCAN+rVV10": {"top": {"ionisation_energy": 5.41, "electron_affinity": 2.95}, "bottom": {"ionisation_energy": 5.41, "electron_affinity": 2.95}, "gap": 2.47}, "one-shot HSE06": {"top": {"ionisation_energy": 5.95, "electron_affinity": 2.63}, "bottom": {"ionisation_energy": 5.95, "electron_affinity": 2.63}, "gap": 3.32}}, "the_crystal's_edges": {"r²SCAN+rVV10": {"top": {"ionisation_energy": 5.34, "electron_affinity": 3.07}, "bottom": {"ionisation_energy": 5.34, "electron_affinity": 3.06}, "gap": 2.28}, "one-shot HSE06": {"top": {"ionisation_energy": 5.88, "electron_affinity": 2.73}, "bottom": {"ionisation_energy": 5.88, "electron_affinity": 2.73}, "gap": 3.15}}, "change_in_the_crystal's_ionisation_energy_from_the_bare_film_as_the_faces'_mean": {"r²SCAN+rVV10": -0.6, "one-shot HSE06": -0.6, "methods_agree_on_the_sign": "yes"}}, "r²SCAN+rVV10_structure": {"about": "Coordinations are Hoppe's effective ones, with their weighted bond lengths. An anion's charge is Bader's, with its hydrogens'. A face's anions are those down to 1.2 Å under its outer layer of cations.", "space_group_within_0.05_A": "P1", "its_cut_leaves_two_like_faces": true, "the_crystal": {"coordination": 4.0, "bond_A": 1.946, "bader_charge_e": 1.63, "anions": ["8 N on 4 cations at 1.95 Å, -1.63 e"]}, "layers_of_cations_from_the_top": {"coordination": [3.9, 4.0, 4.0, 4.0, 4.0, 3.9], "bond_A": [1.926, 1.956, 1.946, 1.946, 1.956, 1.926], "bader_charge_e": [1.71, 1.62, 1.63, 1.63, 1.62, 1.71]}, "each_face's_anions_and_any_foreign_ones_inside": {"top": ["2 N on 4 cations at 1.97 Å, -1.61 e", "2 NH2 on 2 cations at 1.99 Å, -0.50 e", "2 O on 2 cations at 1.83 Å, -1.29 e"], "bottom": ["2 N on 4 cations at 1.97 Å, -1.61 e", "2 NH2 on 2 cations at 1.99 Å, -0.50 e", "2 O on 2 cations at 1.83 Å, -1.29 e"]}, "cell_A": [[6.375, 0.0, 0.0], [0.0, 5.469, 0.0], [0.0, 0.0, 33.2]], "fractional_positions": {"H": "0.4965 0.2530 0.7894; 0.4716 0.0096 0.7618; 0.8356 0.7261 0.7511; 0.5781 0.6837 0.7404; 0.3286 0.1834 0.2596; 0.5862 0.2257 0.2489; 0.2220 0.5092 0.2382; 0.2468 0.7525 0.2106", "N": "0.4942 0.1942 0.7603; 0.7305 0.6520 0.7314; 0.2515 0.1613 0.6788; 0.7486 0.1602 0.6781; 0.0027 0.6627 0.6538; 0.5011 0.6652 0.6525; 0.0009 0.2912 0.5941; 0.5004 0.2912 0.5938; 0.7521 0.7916 0.5710; 0.2505 0.7915 0.5708; 0.7511 0.1617 0.5115; 0.2510 0.1617 0.5113; 0.5012 0.6618 0.4886; 0.0008 0.6616 0.4885; 0.0007 0.2914 0.4292; 0.5024 0.2916 0.4291; 0.2508 0.7911 0.4062; 0.7510 0.7911 0.4058; 0.2515 0.1649 0.3475; 0.7530 0.1625 0.3462; 0.4990 0.6599 0.3219; 0.0019 0.6610 0.3212; 0.4810 0.1516 0.2686; 0.2446 0.6938 0.2397", "O": "0.9999 0.2150 0.7580; 0.2764 0.6539 0.7300; 0.0269 0.1535 0.2700; 0.7504 0.7146 0.2420", "Ga": "0.7585 0.2902 0.7329; 0.2368 0.3201 0.7328; 0.2529 0.7965 0.6795; 0.7509 0.7981 0.6766; 0.0019 0.2953 0.6533; 0.4984 0.2992 0.6531; 0.0018 0.6562 0.5945; 0.5009 0.6566 0.5938; 0.7508 0.1539 0.5710; 0.2506 0.1535 0.5708; 0.7513 0.7989 0.5115; 0.2507 0.7988 0.5114; 0.0007 0.2988 0.4885; 0.5014 0.2989 0.4885; 0.5011 0.6539 0.4291; 0.0008 0.6534 0.4291; 0.2512 0.1564 0.4062; 0.7519 0.1561 0.4055; 0.2488 0.7989 0.3470; 0.7522 0.7951 0.3467; 0.5012 0.2978 0.3234; 0.0033 0.2962 0.3205; 0.9872 0.8198 0.2672; 0.5090 0.7898 0.2670"}}, "notes_on_the_results": {"doubts": ["It lies on another cut of the crystal than the one that breaks the fewest bonds, on which it ended higher or left its phase. Its cut leaves part of a rumpled layer on each face, so each of its layers here joins parts of two. Like films may lie on either cut, and a difference between them can be mainly due to that.", "The bare film that its change counts from lies on another cut of the crystal, so that change includes rearranging the film from one cut to the other."]}, "run_times": ["a crystal's r²SCAN+rVV10 relaxation in VASP, with steps from PET-MAD (8 atoms): 533 s on 16 vCPUs (AMD EPYC).", "a search of the faces with the learned potential PET-MAD, 7 runs (24 to 60 atoms): 68 to 885 s each on 16 vCPUs (AMD EPYC, Intel Xeon).", "a film's r²SCAN+rVV10 relaxation in VASP, with steps from PET-MAD (24 atoms): 575 s on 16 vCPUs (Intel Xeon).", "a film's r²SCAN+rVV10 relaxation in VASP, with steps from PET-MAD, 9 runs (60 atoms): 606 to 2,108 s each on 32 vCPUs (AMD EPYC, Intel Xeon).", "relaxations with the learned potential PET-MAD, 5 runs (24 to 60 atoms): 18 to 37 s each on 8 vCPUs (AMD EPYC, Intel Xeon).", "a film's single points in VASP, in r²SCAN+rVV10, r²SCAN, PBEsol and the LDA, with Bader's charges by critic2 (60 atoms): 1,989 s on 32 vCPUs (AMD EPYC).", "a film's one-shot HSE06 single point in VASP, after one in r²SCAN+rVV10 (60 atoms): 1,357 s on 32 vCPUs (AMD EPYC).", "a crystal's single points in VASP, in r²SCAN+rVV10, r²SCAN, PBEsol and the LDA, with Bader's charges by critic2, 2 runs (8 to 16 atoms): 336 to 393 s each on 16 vCPUs (AMD EPYC).", "a crystal's one-shot HSE06 single point in VASP, after one in r²SCAN+rVV10, 3 runs (8 to 16 atoms): 201 to 620 s each on 16 vCPUs (AMD EPYC, Intel Xeon).", "a crystal's r²SCAN+rVV10 relaxation in VASP, with steps from PET-MAD (4 atoms): 391 s on 8 vCPUs (AMD EPYC).", "a crystal's single points in VASP, in r²SCAN+rVV10, r²SCAN, PBEsol and the LDA, with Bader's charges by critic2, 2 runs (4 to 8 atoms): 286 to 343 s each on 8 vCPUs (AMD EPYC).", "a crystal's one-shot HSE06 single point in VASP, after one in r²SCAN+rVV10 (4 atoms): 320 s on 8 vCPUs (AMD EPYC).", "a film's single points in VASP, in r²SCAN+rVV10, r²SCAN, PBEsol and the LDA, with Bader's charges by critic2 (24 atoms): 544 s on 16 vCPUs (Intel Xeon).", "a film's one-shot HSE06 single point in VASP, after one in r²SCAN+rVV10 (24 atoms): 731 s on 16 vCPUs (Intel Xeon).", "a molecule's r²SCAN+rVV10 relaxation in VASP, and its single points in the other functionals (3 atoms): 457 s on 16 vCPUs (AMD EPYC)."]}